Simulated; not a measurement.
{"formula": "Na3Co5O10", "space_group": "Cm", "property": "orbital make-up of the electronic states", "method": {"name": "r²SCAN+U (U = 2.3 eV on Co), with Löwdin's projections of the states", "program": "our DFT code", "known_error": "In our tests on eleven compounds of Cr to Ni, VASP's U, which acts on other orbitals than our DFT code's, gave the d states 1 to 9 points more of the valence edge, in one made the lowest empty state another band's, and moved the d states' centre up by up to 0.4 eV and the anion's p down by up to 0.6 in the five where those were compared, while another choice of orbitals often changes a share by 10 to 60% of itself."}, "notes": ["Our DFT code projects the states on free atoms' orbitals, made orthogonal by Löwdin's method, and our own script averages over energy, so counts and shares are approximate.", "A shell's centre is the mean energy of the middle 80% of its filled states, over all its element's atoms, and its marks are the means around their 10% and 90% points. Its count includes its share of the bonds, so a formally empty shell has one too.", "What a shell has below the lowest energy that is counted, as in the 2s bands of N, O and F, is left out, so its count can be short.", "Energies are from the valence-band top, and states are counted down to −12 eV. A shell may have gaps between its marks, so its centre is a mean and needn't be a level. Weight in a distant band can pull a mark far out, and the centre too.", "The U lowers the filled states of the shell that it acts on and raises the empty ones, so these figures depend on its size.", "The shares of the highest filled and the lowest empty state are means over any states that are degenerate with them. Those within 0.3 eV can differ, since a flatter band nearby can outweigh that state.", "The rest of the states lies in shells that aren't named, such as most elements' outer s, or in no orbital, as between the atoms. Most metals' empty p shells aren't projected on, so their neighbours' counts and shares take in part of that weight.", "The remaining notes are on the crystal's structure and ground state.", "In our tests on oxides, the gap in r²SCAN with a U missed measured ones by 0.5 eV on average, and was about as often too wide as too narrow.", "r²SCAN+U can choose the wrong magnetic order, or give one to a crystal that really has none."], "caution": "The crystal's structure or ground state is in some doubt; see the notes after the results.", "structure": {"cell": {"a": 4.861, "b": 14.138, "c": 5.689, "beta": 106.82}, "sites": [["Na", "2a", 0, 0, 0], ["Na", "4b", 0.0148, 0.1997, 1.0006], ["Co", "2a", 0.8468, 0, 0.4894], ["Co", "4b", 0.3467, 0.3, 0.4918], ["Co", "4b", 0.3508, 0.1003, 0.5024], ["O", "2a", 0.2404, 0, 0.6729], ["O", "2a", 0.4477, 0, 0.323], ["O", "4b", 0.2426, 0.2007, 0.6765], ["O", "4b", 0.2442, 0.4001, 0.6744], ["O", "4b", 0.4487, 0.1985, 0.3138], ["O", "4b", 0.4629, 0.3994, 0.3143]], "relaxed_in": "r²SCAN+U (U = 2.3 eV on Co)", "starting_structure": "a calculated one from the Materials Project"}, "values": {"filled_shells": {"Co 3d": {"electrons_per_atom": 7.1, "centre_eV": -2.5, "lower_mark_eV": -5.6, "upper_mark_eV": -0.3}, "O 2p": {"electrons_per_atom": 5.0, "centre_eV": -3.07, "lower_mark_eV": -5.5, "upper_mark_eV": -0.6}}, "shares_within_0.3_eV_of_the_valence_band_top_percent": {"Co 3d": 58, "O 2p": 40, "the rest": 2}, "shares_within_0.3_eV_of_the_conduction_band_bottom_percent": {"Co 3d": 70, "O 2p": 27, "the rest": 3}, "shares_of_the_highest_filled_state_percent": {"Co 3d": 59, "O 2p": 40, "the rest": 1}, "shares_of_the_lowest_empty_state_percent": {"Co 3d": 76, "O 2p": 21, "the rest": 4}}, "ground_state": {"method": "r²SCAN+U", "program": "our DFT code", "energy_above_hull_meV_per_atom": 18, "magnetic_order": "antiferromagnetic"}, "notes_on_the_results": {"notes": ["The remaining notes are on the crystal's structure and ground state.", "Another structure of this formula, one built by analogy with a form of Na₃Ni₅O₁₀, in space group P-1, lies 9 meV per atom below the crystal.", "The electrons with a U may settle in several states, and this is the lowest that a search found in this cell."]}, "run_times": {"this_property": ["Our DFT code, r²SCAN+U single point with density of states (36 atoms, 48 k-points, 504-point k-mesh for the density of states, spin-polarised): 32 min on 16 vCPUs (Intel Xeon)."]}}